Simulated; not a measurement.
{"formula": "Na2HgPb", "space_group": "Cmcm", "property": "relaxed structure and formation energy", "method": {"name": "r²SCAN", "program": "our DFT code", "known_error": "On alloys and other crystals with few anions or none in our tests, it missed measured formation enthalpies by 0.05 eV per atom and volumes by 1.5% on average. Its competing phases and elements may have used one too. Put on one zero, their energies agreed within 0.13 meV per atom in nine of ten, but about one magnetic run in fifty ended in another state."}, "notes": ["The hull is built from a list of measured and predicted phases of these elements, in the same method. Most of those were relaxed by a learned potential and then loosely by DFT, which in a few left the potential's cell as it was.", "Without spin–orbit coupling, which lowers free atoms of Tl, Pb, Bi and Po, the cohesive energy is too high.", "The states at the Fermi level are averaged over about 0.1 eV.", "A real form can lie above another if it is made at high pressure or temperature. DFT can also misrank two forms, as r²SCAN puts rutile above anatase, and hcp Co above bcc."], "values": {"formation_energy_eV_per_atom": -0.245, "energy_above_hull_meV_per_atom": 24, "cohesive_energy_eV_per_atom": 1.6, "band_gap_eV": 0.0, "states_at_fermi_level_per_eV_per_atom": 0.22, "unenhanced_sommerfeld_coefficient_mJ_per_K2_per_mol_of_atoms": 0.51, "density_g_per_cm3": 6.55, "volume_Å3_per_atom": 28.78, "magnetic_order": "none", "formation_energy_with_spin_orbit_eV_per_atom": -0.277, "band_gap_with_spin_orbit_eV": 0.0, "states_at_fermi_level_with_spin_orbit_per_eV_per_atom": 0.19, "dimensions_of_bonding": 3, "is_polar": false, "nearest_neighbours_Å": {"Hg–Pb": 2.93, "Na–Pb": 3.26}, "neighbours": {"Na": "4 Pb (1 at 3.26, 1 at 3.29 and 2 at 3.50 Å), 4 Hg (2 at 3.53 and 2 at 3.65 Å) and 5 Na (3 at 3.55 and 2 at 3.98 Å)", "Hg": "2 Pb at 2.93 Å, 2 Hg at 3.02 Å and 8 Na (4 at 3.53 and 4 at 3.65 Å)", "Pb": "2 Hg at 2.93 Å (62° apart) and 8 Na (2 at 3.26, 2 at 3.29 and 4 at 3.50 Å)"}, "lowest_mixture_of_other_formulas": [{"formula": "NaHg", "space_group": "Cmcm", "share_of_atoms": 0.5, "formation_energy_eV_per_atom": -0.266, "structure_is_from": "the Materials Project"}, {"formula": "NaPb", "space_group": "I4_1/acd", "share_of_atoms": 0.5, "formation_energy_eV_per_atom": -0.273, "structure_is_from": "the Materials Project"}], "energy_above_that_mixture_meV_per_atom": 24}, "structure": {"cell": {"a": 9.658, "b": 7.893, "c": 6.041}, "sites": [["Na", "8g", 0.1836, 0.3355, 0.25], ["Hg", "4a", 0, 0, 0], ["Pb", "4c", 0, 0.6816, 0.25]], "relaxed_in": "r²SCAN", "before_relaxation": {"source": "a calculated one from the Materials Project", "space_group": "Cmcm", "cell": {"a": 9.791, "b": 7.781, "c": 6.169}, "sites": [["Na", "8g", 0.1888, 0.3205, 0.25], ["Hg", "4a", 0, 0, 0], ["Pb", "4c", 0, 0.6614, 0.25]]}}, "notes_on_the_results": {"notes": ["DFT reaches this structure both by itself and after a learned potential has taken the relaxation's first steps. No distortion of lower symmetry was looked for, except any that an order of spins or orbitals brings, so the crystal may be unstable against one.", "The values with spin–orbit coupling rest on a further run, with no atom moved. All the others leave it out. In our tests on six compounds, our DFT code and VASP differed by 0.01 eV per atom on average in the coupling's effect on the formation energy. The coupling's change in the states at the Fermi level is only rough, above all near a band's edge, since its tetrahedra aren't corrected for the bands' curvature.", "The formation energy is relative to bcc Na, solid Hg and fcc Pb.", "Another structure of this formula, one built by analogy with a form of Na₂CdPb, in space group F-43m, lies 7 meV per atom below the crystal. That structure has a formation energy of −0.252 eV per atom and 25.0 Å³ per atom, and is listed with 4 atoms in its primitive cell. On its own mesh of k-points, that structure's gap is zero in r²SCAN.", "The relaxed crystal is itself among the listed phases, one from the Materials Project, and the Materials Project or the COD lists a sample in its space group.", "No moments survive from a start with parallel spins.", "It has no gap, as the valence and conduction bands overlap, by at least 0.38 eV.", "With spin–orbit coupling it has no gap, as the valence and conduction bands overlap by at least 0.12 eV. Without it there is none, as they overlap by at least 0.38 eV. The two overlaps come from different k-points, so a change in them needn't all be the coupling's."]}, "run_times": {"relaxation_and_ground_state": ["Our DFT code, r²SCAN single point, 5 runs (8 atoms): from 9 s (144 k-points, light settings) to 18 s (36 k-points, spin-polarised) on 4 vCPUs (AMD EPYC), summing to 73 s.", "Our DFT code, r²SCAN relaxation (8 atoms, 150 k-points, 5 steps): 8 s on 16 vCPUs (AMD EPYC).", "Our DFT code, r²SCAN relaxation (8 atoms, 72 k-points, 4 steps): 12 s on 4 vCPUs (AMD EPYC).", "Our DFT code, r²SCAN single point with band energies, 2 runs (8 atoms, 200 k-points): 10 s (bands at 197 k-points) and 19 s (bands at 564 k-points) on 16 vCPUs (AMD EPYC).", "Our DFT code, r²SCAN single point with band energies, 2 runs (8 atoms, 200 k-points): 14 s (bands at 42 k-points) and 16 s (bands at 28 k-points) on 4 vCPUs (AMD EPYC).", "Our DFT code, r²SCAN single point with density of states (8 atoms, 105 k-points, 840-point k-mesh for the density of states): 9 s on 16 vCPUs (AMD EPYC).", "Our DFT code, r²SCAN+SOC single point with density of states (8 atoms, 105 k-points, 840-point k-mesh for the density of states): 22 s on 16 vCPUs (AMD EPYC).", "Our DFT code, r²SCAN+SOC single point with band energies (8 atoms, 105 k-points, bands at 14 k-points): 10 s on 16 vCPUs (AMD EPYC).", "Together these used 28 vCPU-minutes."]}}